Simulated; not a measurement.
{"formula": "KMgMoF6", "space_group": "Imma", "property": "magnetic ground state among collinear orders", "method": {"name": "r²SCAN+U (U = 2.7 eV on Mo)", "program": "dft", "known_error": "On oxides and halides with a U in our tests, it told rightly whether a magnet has a net moment or is an antiferromagnet in 158 of 184, missed measured ordered moments by 0.3 μB on average, and gave an order to 10 of 11 that really have none. Its competing phases and elements may have used any of our builds. Put on one zero, their energies agreed within 0.13 meV per atom in nine of ten, but about one magnetic run in fifty ended in another state."}, "notes": ["The moments are spins alone, and a site's is that within a sphere whose radius is about 0.4 of its atom's shortest bond. That holds only a third to three quarters of a 4d or 5d ion's spin.", "A label such as F2 counts that element's sites, in the structure's order.", "The gap in r²SCAN+U may be too narrow, but a U on Mo or W can also open a gap in a crystal that is really a metal."], "caution": "Some of these results are doubtful; see the notes after them.", "values": {"magnetic_order": "ferromagnetic", "kind_of_order_is_decided_in_this_method": false, "net_moment_μB_per_formula_unit": 3.0, "magnetisation_T": 0.24, "site_moments_μB": {"Mo": 1.74, "F2": 0.05, "F3": 0.03}}, "structure": {"cell": {"a": 7.317, "b": 7.555, "c": 10.576}, "sites": [["K", "4e", 0, 0.25, 0.545], ["Mg", "4c", 0.25, 0.25, 0.25], ["Mo", "4a", 0, 0, 0], ["F", "4e", 0, 0.25, 0.2962], ["F", "4e", 0, 0.25, 0.917], ["F", "16j", 0.2152, 0.0657, 0.1159]], "relaxed_in": "r²SCAN+U (U = 2.7 eV on Mo)", "starting_structure": "a calculated one from the Alexandria database"}, "ground_state": {"method": "r²SCAN+U", "program": "dft", "energy_above_hull_meV_per_atom": 31}, "notes_on_the_results": {"notes": ["The lowest orders that were compared lie within 1 meV per magnetic atom of each other, so in this method the crystal would order only below about 10 K, if at all, unless other pairs of spins couple more strongly.", "The magnetic order is undecided, since the lowest states are too close to rank with confidence. One of them has opposed spins and no net moment, and the values are for another.", "This is the lowest state found from eight collinear starts. The gap depends on the order: in r²SCAN+U and on the same k-points, another state, with opposed spins and no net moment, has a gap that is 0.33 eV wider."]}}